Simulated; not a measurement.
{"formula": "Y4AuZn2Al", "space_group": "R-3m", "property": "orbital make-up of the electronic states", "method": {"name": "r²SCAN, with Löwdin's projections of the states", "program": "our DFT code", "known_error": "In our tests on 61 crystals, our DFT code and VASP agreed within 0.05 eV on a centre and 1 point on a share nine times in ten, but another choice of orbitals often changes a share by 10 to 60% of itself, and typically moves a centre by 0.1 eV, or by 0.3 for an early metal's d and 0.7 for a metal's p."}, "notes": ["Our DFT code projects the states on free atoms' orbitals, made orthogonal by Löwdin's method, and our own script averages over energy, so counts and shares are approximate.", "A shell's centre is the mean energy of the middle 80% of its filled states, over all its element's atoms, and its marks are the means around their 10% and 90% points. Its count includes its share of the bonds, so a formally empty shell has one too.", "In our tests against measurement (in arXiv:1505.05245 and arXiv:2007.11150), r²SCAN put the d states of Zn and Cd 1.6 to 3.2 eV too high.", "Energies are from the Fermi level, and states are counted down to −12 eV, or −17 for Y 4d, Zn 3d and Al 3p. A shell may have gaps between its marks, so its centre is a mean and needn't be a level. Weight in a distant band can pull a mark far out, and the centre too.", "Densities of states are of both spins, and are converged to about 5%, except beside narrow peaks and in dips. Those at the Fermi level are averaged over about 0.1 eV, so beside a steep edge they take in its tail.", "The rest of the states lies in shells that aren't named, such as most elements' outer s, or in no orbital, as between the atoms. Most metals' empty p shells aren't projected on, so their neighbours' counts and shares take in part of that weight.", "The d shell of Y is wide enough to take in part of the neighbours' states, so its weight in the filled states and at the Fermi level can be too high.", "These states are calculated without spin–orbit coupling, which would split Au 5d."], "structure": {"cell": {"a": 5.065, "c": 24.83}, "sites": [["Y", "6c", 0, 0, 0.1227], ["Y", "6c", 0, 0, 0.3731], ["Au", "3a", 0, 0, 0], ["Zn", "6c", 0, 0, 0.2455], ["Al", "3b", 0, 0, 0.5]], "relaxed_in": "r²SCAN", "starting_structure": "a calculated one from the Alexandria database"}, "values": {"filled_shells": {"Y 4d": {"electrons_per_atom": 2.3, "centre_eV": -2.06, "lower_mark_eV": -5.2, "upper_mark_eV": -0.3}, "Au 5d": {"electrons_per_atom": 9.5, "centre_eV": -5.12, "lower_mark_eV": -5.4, "upper_mark_eV": -4.6}, "Zn 3d": {"electrons_per_atom": 9.9, "centre_eV": -7.34, "lower_mark_eV": -7.4, "upper_mark_eV": -7.3}, "Al 3p": {"electrons_per_atom": 2.6, "centre_eV": -1.95, "lower_mark_eV": -4.6, "upper_mark_eV": -0.6}}, "states_at_the_fermi_level_per_eV_per_atom": 0.59, "mean_states_per_eV_per_atom_in_ranges_from_the_fermi_level": {"−1.5 to 0 eV": 0.59, "−0.3 to 0 eV": 0.6, "0 to 0.3 eV": 0.66, "0 to 1.5 eV": 0.78}, "shares_at_the_fermi_level_percent": {"Y 4d": 69, "Al 3p": 7, "Au 5d": 2, "the rest": 21}, "states_at_the_fermi_level_per_eV_per_atom_of_its_element": {"Y 4d": 0.81, "Au 5d": 0.12, "Zn 3d": 0.011, "Al 3p": 0.31}}, "ground_state": {"method": "r²SCAN", "program": "our DFT code", "energy_above_hull_meV_per_atom": 18, "magnetic_order": "none"}, "notes_on_the_results": {"notes": ["Within 1.5 eV of the Fermi level the density of states, per eV and atom and averaged over about 0.1 eV, is highest (1.38) at +1.45 eV. Within 1.5 eV of the Fermi level it is lowest (0.27) at +0.80 eV."]}, "run_times": {"this_property": ["Our DFT code, r²SCAN single point with density of states (8 atoms, 8×8×8 k-mesh, 15×15×15 k-mesh for the density of states): 25 s on 16 vCPUs (AMD EPYC)."]}}